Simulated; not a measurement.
{"material": "amorphous AlTaO₄ on monolayer MoS₂", "family": "amorphous insulators on monolayer channels", "design": {"channel": "MoS2", "host": "Ta", "guest": "Al", "share": 0.5, "nitrogen": 0}, "what": "one cell of amorphous AlTaO₄", "formula": "Al18Ta18O72", "method": "Quenched from the melt with the learned potential PET-MAD, which also gave the vibrations, and relaxed with its cell in r²SCAN (our DFT code). The gap with vibrations is from one snapshot, so its difference from the gap at rest is noisy. A gap is at Γ. It passes over one filled level for every 20 anions, and up to as many empty ones that are spread over fewer than ten atoms. The optical permittivity is from r²SCAN in VASP.", "check_against_measurements": {"summary": "This method failed its check, against 20 barriers for holes by photoemission on MoS₂ and WS₂ of one or more layers. A change of insulator was 1.31 eV off (root mean square), where 0.5 was allowed and predicting no change gives 1.28. The values were 1.0 eV off, and the worst, one each of TiO₂ and ZnO, 2.5 eV. Three changes of channel on silica were 0.95 eV off, against 0.57. Six conduction edges by internal photoemission were from 0.4 eV too low to 1.4 eV too high. These figures are from before hydrogen was tethered to the anions in the melt. The channel's gap, which the barrier for electrons subtracts, is unchecked, as are the density, the permittivity and the bonds.", "properties": {}}, "caveats": ["By our own rule, a cell is partly crystallised if its cations' strongest Bragg peak is over half a perfect crystal's. Glassy ones have 0.15 to 0.4 of it, and some lie between.", "The hybrid's gaps of these glasses can miss those of real films by about 2 eV either way. Silica's is 9.9 eV against a measured 8.9 (Afanas'ev and Stesmans, 2000)."], "quench_ps": 13.8, "partly_crystallised": false, "density_g_cm3": 4.887, "optical_permittivity_zz": 2.973, "gap_ev": {"r2scan": 4.272, "hse06": 5.432, "dielectric_dependent_pbe0": 7.056, "dielectric_dependent_pbe0_with_vibrations": 7.119}, "cations": {"Al": {"anions_around": 4.167, "median_bond_angstrom": 1.773}, "Ta": {"anions_around": 5.167, "median_bond_angstrom": 1.913}}, "largest_force_left_ev_angstrom": 0.031, "structure_from_learned_potential": {"lattice_angstrom": [[11.909, 0.0, 0.0], [0.0, 11.909, 0.0], [0.0, 0.0, 11.909]], "sites_fractional": [["O", 0.1603, 0.6487, 0.4364], ["O", 0.5117, 0.321, 0.538], ["Al", 0.1261, 0.079, 0.6869], ["O", 0.4337, 0.7733, 0.7316], ["O", 0.2244, 0.8209, 0.8422], ["O", 0.8675, 0.347, 0.7494], ["O", 0.0555, 0.9504, 0.6659], ["O", 0.0465, 0.1705, 0.7807], ["O", 0.0782, 0.9703, 0.2247], ["Ta", 0.933, 0.9075, 0.5841], ["O", 0.2617, 0.9133, 0.049], ["Ta", 0.6056, 0.0757, 0.79], ["O", 0.5824, 0.7461, 0.5679], ["O", 0.5166, 0.5647, 0.6881], ["O", 0.0733, 0.3263, 0.6159], ["O", 0.261, 0.5405, 0.2865], ["O", 0.6894, 0.1518, 0.4555], ["O", 0.8402, 0.4372, 0.4992], ["Ta", 0.9191, 0.6727, 0.6988], ["O", 0.0532, 0.2049, 0.0305], ["O", 0.1164, 0.1869, 0.3556], ["O", 0.4419, 0.3799, 0.3096], ["Ta", 0.0258, 0.5867, 0.4668], ["Al", 0.8291, 0.6767, 0.257], ["Ta", 0.1993, 0.2211, 0.0708], ["Al", 0.413, 0.3902, 0.4544], ["O", 0.4661, 0.0968, 0.853], ["O", 0.2376, 0.1099, 0.1716], ["Ta", 0.9261, 0.9542, 0.2016], ["O", 0.9283, 0.6194, 0.3501], ["Ta", 0.6929, 0.5245, 0.0433], ["Ta", 0.3245, 0.7041, 0.8332], ["Ta", 0.3406, 0.437, 0.2072], ["Al", 0.8028, 0.429, 0.6375], ["Al", 0.9112, 0.4515, 0.1227], ["O", 0.856, 0.0507, 0.6021], ["O", 0.6663, 0.4195, 0.6891], ["O", 0.8841, 0.8056, 0.2085], ["O", 0.4034, 0.9646, 0.2363], ["Al", 0.6161, 0.266, 0.0403], ["O", 0.9133, 0.2295, 0.4393], ["O", 0.6029, 0.1858, 0.6676], ["Ta", 0.4188, 0.645, 0.5959], ["Al", 0.5589, 0.178, 0.5172], ["O", 0.6732, 0.5131, 0.8907], ["O", 0.9624, 0.7404, 0.5467], ["O", 0.836, 0.4099, 0.9984], ["Al", 0.651, 0.5703, 0.7557], ["Al", 0.4135, 0.9943, 0.3828], ["O", 0.0669, 0.4026, 0.8439], ["Al", 0.5799, 0.8015, 0.7137], ["O", 0.1486, 0.1303, 0.5517], ["O", 0.3694, 0.7504, 0.4706], ["Al", 0.552, 0.3321, 0.6831], ["O", 0.0505, 0.4261, 0.4187], ["O", 0.7966, 0.5761, 0.6847], ["O", 0.2567, 0.9877, 0.3827], ["O", 0.4095, 0.7069, 0.9632], ["Ta", 0.215, 0.9715, 0.9028], ["Ta", 0.2535, 0.9504, 0.2041], ["O", 0.2444, 0.038, 0.7624], ["O", 0.6914, 0.1607, 0.0999], ["O", 0.22, 0.7977, 0.2623], ["O", 0.4681, 0.2585, 0.0301], ["O", 0.2941, 0.6227, 0.6893], ["O", 0.6597, 0.7131, 0.7888], ["Ta", 0.0775, 0.5354, 0.9168], ["Al", 0.906, 0.3705, 0.3865], ["O", 0.7014, 0.0237, 0.8989], ["O", 0.6276, 0.3999, 0.1025], ["O", 0.4416, 0.323, 0.7798], ["O", 0.2224, 0.3392, 0.1745], ["O", 0.0658, 0.9966, 0.9214], ["Ta", 0.1336, 0.2876, 0.4757], ["O", 0.7048, 0.7137, 0.332], ["Al", 0.7988, 0.3158, 0.8852], ["Al", 0.0131, 0.3108, 0.7429], ["O", 0.6011, 0.6418, 0.0854], ["Al", 0.9971, 0.128, 0.9175], ["O", 0.4023, 0.5123, 0.0886], ["Al", 0.7744, 0.0931, 0.006], ["O", 0.2208, 0.5908, 0.9032], ["O", 0.997, 0.9816, 0.4465], ["O", 0.2639, 0.3207, 0.9532], ["O", 0.8365, 0.0388, 0.2978], ["Ta", 0.8329, 0.0977, 0.4489], ["O", 0.5391, 0.9063, 0.3959], ["O", 0.9834, 0.643, 0.8448], ["Ta", 0.3892, 0.2385, 0.9006], ["O", 0.8849, 0.0109, 0.0624], ["O", 0.7772, 0.8974, 0.4796], ["O", 0.4059, 0.534, 0.4852], ["O", 0.45, 0.1059, 0.4637], ["O", 0.6592, 0.2627, 0.8929], ["O", 0.5942, 0.9474, 0.7061], ["O", 0.8201, 0.5768, 0.1419], ["Al", 0.1295, 0.053, 0.4203], ["O", 0.8619, 0.1817, 0.9183], ["O", 0.8979, 0.3796, 0.2444], ["Al", 0.4558, 0.6522, 0.0936], ["O", 0.015, 0.5612, 0.6287], ["O", 0.2778, 0.3372, 0.4742], ["O", 0.0376, 0.5075, 0.064], ["Ta", 0.3012, 0.692, 0.34], ["O", 0.2765, 0.1183, 0.9586], ["O", 0.8692, 0.8226, 0.712], ["Ta", 0.6513, 0.814, 0.4398], ["O", 0.4165, 0.6916, 0.2314]]}, "structure_after_r2scan": {"lattice_angstrom": [[12.094, 0.058, 0.282], [0.058, 11.85, 0.099], [0.282, 0.099, 11.612]], "sites_fractional": [["O", 0.163, 0.6295, 0.431], ["O", 0.5121, 0.3213, 0.5281], ["Al", 0.122, 0.0787, 0.6984], ["O", 0.4285, 0.7662, 0.7229], ["O", 0.2214, 0.8224, 0.842], ["O", 0.8684, 0.3585, 0.7487], ["O", 0.0471, 0.9531, 0.6795], ["O", 0.0396, 0.1675, 0.7925], ["O", 0.0738, 0.951, 0.2099], ["Ta", 0.9321, 0.9114, 0.5939], ["O", 0.2744, 0.9074, 0.0493], ["Ta", 0.6074, 0.0729, 0.7867], ["O", 0.5854, 0.7419, 0.5681], ["O", 0.518, 0.5489, 0.6797], ["O", 0.0718, 0.3279, 0.6213], ["O", 0.2853, 0.5254, 0.2744], ["O", 0.6792, 0.138, 0.4468], ["O", 0.8593, 0.4544, 0.4928], ["Ta", 0.9144, 0.6724, 0.7017], ["O", 0.0496, 0.21, 0.0427], ["O", 0.1119, 0.1914, 0.3621], ["O", 0.4525, 0.3668, 0.297], ["Ta", 0.0228, 0.5814, 0.4602], ["Al", 0.8314, 0.6851, 0.2535], ["Ta", 0.1944, 0.2169, 0.076], ["Al", 0.4163, 0.391, 0.4423], ["O", 0.4772, 0.1004, 0.8704], ["O", 0.2244, 0.0997, 0.176], ["Ta", 0.9278, 0.9572, 0.1796], ["O", 0.9353, 0.633, 0.3418], ["Ta", 0.6993, 0.527, 0.0414], ["Ta", 0.3165, 0.7013, 0.8339], ["Ta", 0.3589, 0.4193, 0.1863], ["Al", 0.8108, 0.4359, 0.6327], ["Al", 0.9099, 0.4572, 0.1274], ["O", 0.8414, 0.0471, 0.6087], ["O", 0.6731, 0.4129, 0.6755], ["O", 0.8748, 0.8125, 0.1855], ["O", 0.3997, 0.962, 0.236], ["Al", 0.6075, 0.2703, 0.0575], ["O", 0.8947, 0.2271, 0.4466], ["O", 0.5964, 0.1844, 0.6624], ["Ta", 0.422, 0.6399, 0.5927], ["Al", 0.5504, 0.174, 0.5111], ["O", 0.6906, 0.4894, 0.8827], ["O", 0.965, 0.7466, 0.5498], ["O", 0.8421, 0.4249, 0.0003], ["Al", 0.6477, 0.5592, 0.7523], ["Al", 0.4074, 0.9911, 0.3845], ["O", 0.0638, 0.4003, 0.8515], ["Al", 0.573, 0.7927, 0.7175], ["O", 0.1503, 0.1316, 0.5596], ["O", 0.3701, 0.7474, 0.4703], ["Al", 0.5528, 0.3372, 0.6722], ["O", 0.0554, 0.4203, 0.4111], ["O", 0.7915, 0.5812, 0.6815], ["O", 0.2496, 0.9843, 0.3872], ["O", 0.4032, 0.7118, 0.9587], ["Ta", 0.2219, 0.9739, 0.9077], ["Ta", 0.2533, 0.9392, 0.2083], ["O", 0.2453, 0.0403, 0.761], ["O", 0.6786, 0.1573, 0.1102], ["O", 0.2274, 0.785, 0.2677], ["O", 0.4592, 0.2761, 0.0522], ["O", 0.297, 0.6136, 0.6883], ["O", 0.6395, 0.698, 0.7988], ["Ta", 0.0728, 0.5353, 0.9202], ["Al", 0.9144, 0.3638, 0.387], ["O", 0.7147, 0.0359, 0.8863], ["O", 0.6315, 0.407, 0.1123], ["O", 0.4494, 0.3262, 0.7827], ["O", 0.2285, 0.333, 0.1764], ["O", 0.0773, 0.0026, 0.939], ["Ta", 0.1416, 0.291, 0.4809], ["O", 0.706, 0.7186, 0.3297], ["Al", 0.7877, 0.3399, 0.886], ["Al", 0.0075, 0.309, 0.7538], ["O", 0.6063, 0.649, 0.0631], ["Al", 0.9844, 0.1267, 0.9396], ["O", 0.4178, 0.5127, 0.0717], ["Al", 0.7654, 0.1176, 0.9974], ["O", 0.2153, 0.5894, 0.9058], ["O", 0.9966, 0.9866, 0.4543], ["O", 0.2662, 0.3222, 0.953], ["O", 0.8501, 0.0382, 0.2916], ["Ta", 0.8233, 0.0904, 0.4488], ["O", 0.5367, 0.9091, 0.3968], ["O", 0.9769, 0.6409, 0.8483], ["Ta", 0.3966, 0.2445, 0.911], ["O", 0.8882, 0.0352, 0.0411], ["O", 0.7746, 0.9027, 0.4756], ["O", 0.409, 0.537, 0.4683], ["O", 0.4404, 0.1043, 0.4649], ["O", 0.6587, 0.2653, 0.9091], ["O", 0.5885, 0.9392, 0.7137], ["O", 0.8151, 0.5792, 0.1475], ["Al", 0.1272, 0.057, 0.4292], ["O", 0.8623, 0.2098, 0.9234], ["O", 0.8976, 0.3736, 0.2447], ["Al", 0.4622, 0.6535, 0.0829], ["O", 0.0099, 0.5605, 0.6266], ["O", 0.2842, 0.3392, 0.4756], ["O", 0.0364, 0.5153, 0.0741], ["Ta", 0.3115, 0.6755, 0.3404], ["O", 0.2834, 0.1213, 0.9616], ["O", 0.8588, 0.8207, 0.7203], ["Ta", 0.6513, 0.8203, 0.4381], ["O", 0.4256, 0.6904, 0.2259]]}, "run_times": ["r²SCAN and HSE06 on the channel in our DFT code, 2 runs (3 to 12 atoms): 8 to 30 s each on 16 vCPUs (AMD EPYC, Intel Xeon).", "melt, quench and vibrations of the glass with PET-MAD, 6 runs (108 atoms): 1,697 to 1,790 s each on 4 vCPUs (AMD EPYC).", "r²SCAN relaxation of the glass in our DFT code, 6 runs (108 atoms): 125 to 575 s each on 16 vCPUs (AMD EPYC).", "levels of the glass in our DFT code, once with HSE06 and twice with dielectric-dependent PBE0, 6 runs (108 atoms): 189 to 618 s each on 16 vCPUs (AMD EPYC, Intel Xeon).", "melt and quench of the film with PET-MAD, 16 runs (132 atoms): 754 to 1,590 s each on 4 vCPUs (Intel Xeon).", "relaxation of the sheet on the film with PET-MAD and D3, 16 runs (168 atoms): 228 to 507 s each on 4 vCPUs (AMD EPYC, Intel Xeon).", "r²SCAN+rVV10 relaxation of the stack in our DFT code, 16 runs (168 atoms): 55 to 116 s each on 16 vCPUs (AMD EPYC, Intel Xeon)."]}